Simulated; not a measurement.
{"formula": "TiV2O4", "space_group": "Fd-3m", "property": "magnetic ordering temperature, exchange couplings and magnons", "method": {"name": "r²SCAN linear response, with a classical Monte Carlo", "program": "The DFT code and UppASD 6.0.2", "known_error": "On insulators it came within a fifth of the measured ordering temperature for 10 of 16 in our first test, but within a quarter for only 3 of 11 in a second, where it gave 0.5 to 5 times the measured one."}, "notes": ["These values belong to the calculated collinear order, which may well not be the real one, and another order would have others.", "The spins are turned slightly, with all the electrons free to relax, and the energy is mapped on E = −Σ J e·e over pairs of unit vectors, so a positive J favours parallel spins.", "The response is on a k-mesh of 108 points, with 292 empty bands and a smearing of 0.05 eV.", "The response leaves out the U with which the crystal was relaxed.", "The model leaves out anisotropy, which can hold a collinear order against a small gain.", "The Curie–Weiss temperature is much rougher than an ordering temperature, and can have the wrong sign where couplings compete.", "A coupling's neighbours are the number of such pairs that an atom of its first site has, on average.", "With the same couplings, quantum spins S would have mean-field and Curie–Weiss temperatures (S + 1)/S times as large as these classical ones.", "The remaining notes are on the crystal's structure and ground state.", "In our tests on oxides, the gap in r²SCAN with a U missed measured ones by 0.5 eV on average, and was about as often too wide as too narrow.", "r²SCAN+U can choose the wrong magnetic order, or give one to a crystal that really has none."], "caution": "Some of these results are doubtful; see the notes after them.", "structure": {"origin_choice": 2, "cell": {"a": 8.521}, "sites": [["Ti", "8a", 0.125, 0.125, 0.125], ["V", "16d", 0.5, 0.5, 0.5], ["O", "32e", 0.2502, 0.2502, 0.2502]], "relaxed_in": "r²SCAN+U (U = 1.4 eV on Ti and 1 eV on V)", "starting_structure": "a calculated one from the Open Quantum Materials Database"}, "values": {"neel_temperature_K": null, "mean_field_temperature_K": null, "curie_weiss_temperature_K": -1270, "model_keeps_the_order": false, "magnon_bandwidth_meV": null, "mean_spins_with_what_they_induce_μB": {"V": 2.72}, "chief_couplings": [{"pair": "V–V", "distance_Å": 3.01, "neighbours": 2, "spins": "opposed", "J_meV": -74.2}, {"pair": "V–V", "distance_Å": 3.01, "neighbours": 4, "spins": "half opposed", "J_meV": -48.0}, {"pair": "V–V", "distance_Å": 5.22, "neighbours": 2, "spins": "parallel", "J_meV": -1.0}, {"pair": "V–V", "distance_Å": 5.22, "neighbours": 8, "spins": "half opposed", "J_meV": -0.5}, {"pair": "V–V", "distance_Å": 5.22, "neighbours": 2, "spins": "parallel", "J_meV": 0.0}, {"pair": "V–V", "distance_Å": 6.03, "neighbours": 4, "spins": "opposed", "J_meV": 3.3}, {"pair": "V–V", "distance_Å": 6.03, "neighbours": 2, "spins": "parallel", "J_meV": 2.3}, {"pair": "V–V", "distance_Å": 6.03, "neighbours": 6, "spins": "67% opposed", "J_meV": -0.1}]}, "ground_state": {"method": "r²SCAN+U", "program": "dft", "energy_above_hull_meV_per_atom": 0, "magnetic_order": "antiferromagnetic"}, "notes_on_the_results": {"notes": ["In this calculation it is an insulator.", "All of one atom's couplings add up to: V +145 meV. In such a sum each counts as positive where it favours this order. The model fades them out between 7 and 14 Å, and each sum is of the faded ones, though the chief couplings are given whole. Pairs that the crystal's symmetry relates have different couplings in this order, which no Heisenberg model would give. The order also strains the cell, so the pairs' lengths differ from those listed by up to 0.05 Å. The couplings are therefore averaged for all but the magnons, and then add up to: V +105 meV. In the model, parallel spins lie 217 meV per spin above this order, with the structure held.", "Cooled in UppASD, the model ends in another collinear order, 13 meV per spin below this order. That gain is 20.4% of the cooled state's energy. In that state the V–V pairs at 3.01 Å that are opposed in this order have a mean cosine of −0.50, and the V–V pairs at 3.01 Å that are parallel in this order have a mean cosine of 0.00.", "In a classical Monte Carlo (UppASD) the cooled state orders at 122 K, against 512 K in mean field. Since that state isn't the collinear order that was calculated, neither of its temperatures is given as a value. Couplings from small turns may not hold so far from the calculated order, so they suggest only that turning some spins would lower it.", "The remaining notes are on the crystal's structure and ground state.", "In its magnetic order, a distortion strains the crystal by up to 0.4% and shifts atoms by up to 0.03 Å, which is averaged out in the structure that is given."]}, "run_times": {"this_property": ["r²SCAN single point (28 atoms, 64 k-points, spin-polarised, light settings): 52 s on 4 vCPUs (AMD EPYC).", "r²SCAN single point with exchange couplings (28 atoms, 108 k-points, spin-polarised): 17 min on 16 vCPUs (AMD EPYC).", "UppASD, classical Heisenberg Monte Carlo temperature scan with the model's ground state (8 spins and 1,224 couplings per cell, supercells of some thousands of spins): 28 s on 16 vCPUs (AMD EPYC).", "Together these used 4.7 vCPU-hours."]}}